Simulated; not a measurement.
{"fragment": "H", "formula": "H", "covered_by": "O*, 7 in the cell, or 6.2 a nm²", "face": "Mo(110)", "about": "Part of a network of reactions for the thermal atomic layer deposition of Mo on itself. The slab was cut from the crystal at rev-vdW-DF2's lattice (a = 3.149 Å), and is 6.7 Å thick, with its lowest 50% of atoms held. In rev-vdW-DF2's tests of this slab with Cl, CO and an adatom, a finer k-mesh than the energies' moved an energy of adsorption by up to 0.03 eV (1.5%), a wider cell (where the site was the same) by 0.02 eV (0.8%), and more held layers by 0.02 eV (0.9%), where the percentages are of those energies' mean size. ", "method": "Plane-wave PAW DFT in our DFT code. rev-vdW-DF2 made the structures and vibrations, from starts that learned potentials proposed, and r²SCAN+rVV10, optB88-vdW and RPBE are single points on those structures. optB88-vdW is close kin to rev-vdW-DF2, so their agreement shows little. RPBE has no dispersion, so it binds large fragments too weakly, to the slab and to each other. A star marks what is adsorbed. Energies are electronic, with no zero-point energy unless they say so. PET-MAD ran with D3 dispersion. The slab is Mo64, with its lowest 32 atoms held, in a cell of 1.12 nm² by 20 Å, with a dipole correction. Its k-mesh is 2×2 shifted for structures and 3×3 for energies, which are extrapolated from a Gaussian smearing of 0.2 eV. Each energy had a search for lower electronic states. rev-vdW-DF2's also tested for a magnet, and the other methods have spin only where it found one. In a bond or a structure the slab's atoms are marked (s) and the layer's (l), and z is from the slab's highest atom under the layer alone. Atoms count as bonded within 1.22 times the sum of their covalent radii plus 0.1 Å, and hollows of different stacking aren't told apart. Wavenumbers are with the slab held still, so by the reduced mass the stretch of a bond to one of its atoms is too low, by up to about half where that atom is much the lighter. The layer is held still too, so the stretch of a heavy atom's bond to one of its light atoms can be several times too low. The layer's copies are spectators, and whatever the equation names is added to them. Every structure has that same count, which stay whole on the slab but are arranged anew, and its energy is taken against the layer alone, as its own search arranged it, which needn't be the lowest way. What is added can squeeze the spectators into the rest of a small cell, which can cost more than on a wide face at this coverage. Only a metal atom that is added, bare or in a complex, may bond to spectators, and not if one of its ligands is their like. Any other bond to one counts as another species, and so as another step. Whether such a layer would form, or last at a process's temperature, isn't tested here.", "the_layer_alone_in_rev-vdW-DF2": {"copies_by_their_bonds": {"O to 3 Mo": 7}}, "known_errors": ["Against 9 binding energies of H, O and small molecules on Ru, Rh and Ir, derived from measurements, the mean absolute error was 0.33 eV (29% of the mean size) in rev-vdW-DF2, 0.49 (43%) in r²SCAN+rVV10, 0.33 (29%) in optB88-vdW and 0.29 (25%) in RPBE. In rev-vdW-DF2, all of them were too strong. RPBE's error is mostly that of NH₃ and two alkanes, which it binds too weakly or not at all. In rev-vdW-DF2, 7 differences between them of over 0.2 eV (0.61 on average) were 25% off, and 100% had the right sign. So rev-vdW-DF2 missed our pass mark (0.2 eV and 25%, with differences under 50% off and 85% right in sign). Trends between faces are barely tested. No measured case had a halogen, a precursor or a large ligand, or was on Mo or a compound.", "That check is of clean faces. Among spectators only two values were checked, water's binding among O on Ru and CO's barrier to burning among O on Rh (with 0.44 of a layer, against the measured 0.5), and the mean absolute error was 0.18 eV (20% of the mean size) in rev-vdW-DF2, 0.33 (37%) in r²SCAN+rVV10, 0.18 (21%) in optB88-vdW and 0.27 (30%) in RPBE. These are too few for a pass.", "A lower arrangement may exist. A fragment that is no step's reactant has seldom had such a start.", "Of 161 random states and tops on covered faces, a search twice as long from another seed found one lower by over 0.1 eV for 29 (18%), by 1.12 eV at most, and only a higher one for 25. It found one for 1 of the 2 that had none.", "In 14 random cases with no spin in the narrower cells, VASP's r²SCAN+rVV10 gave the saddles' heights over their two ends within 0.008 eV of this program's on average (1.0% of their mean size), and 0.04 eV at worst."], "search": "The learned potential PET-MAD relaxed 72 starts, and then 32 changes to the lowest. Some were set aside, as it bonded to a spectator (4 starts). Another learned potential relaxed the lowest again. DFT relaxed 4 of the proposed structures.", "reaction": "0.5 H2(g) → H*", "its_energy_eV": {"covered": {"rev-vdW-DF2": -0.52, "r²SCAN+rVV10": -0.63, "optB88-vdW": -0.47, "RPBE": -0.36, "range": "0.27 eV, 55% of their mean size (0.16 eV without RPBE)", "signs": "agree"}, "clean": {"rev-vdW-DF2": -0.7, "r²SCAN+rVV10": -0.81, "optB88-vdW": -0.67, "RPBE": -0.58}}, "rise_from_the_clean_face_eV": {"rev-vdW-DF2": 0.19, "r²SCAN+rVV10": 0.19, "optB88-vdW": 0.2, "RPBE": 0.22, "range": "0.03 eV, 15% of their mean size (0.01 eV without RPBE)", "signs": "agree"}, "in_rev-vdW-DF2": {"bonded": "H to 3 Mo", "bonded_on_the_clean_face": "H to 3 Mo", "bonds_to_the_slab_Å": {"H1–Mo(s)": [1.9, 2.0, 2.12]}, "bader_charge_e": -0.41, "work_function_eV": {"the_layer_alone": 5.21, "with_it": 5.24}, "wavenumbers_cm-1": "578 936 1247", "to_the_nearest_spectators_Å": ["H1–O(l) 2.71", "H1–O(l) 2.77", "H1–O(l) 3.08"], "structure_Å": "H1 0.00 0.00 1.04; Mo(s) 1.30 -0.89 -0.02; Mo(s) 0.45 1.60 -0.08; Mo(s) -1.59 -0.87 -0.07; O(l) 0.97 -2.53 1.12; O(l) -1.01 2.58 1.11; O(l) -1.74 -2.54 1.13"}, "run_times": ["a search for a fragment's layers with the learned potential PET-MAD (89 atoms): 1,288 s on 16 vCPUs (AMD EPYC).", "anneals by molecular dynamics, and relaxations with a learned potential, and not DFT (71 atoms): 128 s on one shared H100.", "relaxations with a learned potential, and not DFT, 2 runs (71 to 72 atoms): 1 s each on one shared H100.", "rev-vdW-DF2 relaxation of a slab in our DFT code, 8 runs (71 to 72 atoms): 40 to 111 s each on 16 vCPUs (AMD EPYC, Intel Xeon).", "rev-vdW-DF2 single point on a slab in our DFT code, with a search for lower electronic states, 4 runs (71 to 72 atoms): 15 to 227 s each on 16 vCPUs (AMD EPYC).", "a search for a fragment's poses with the learned potential PET-MAD (65 atoms): 28 s on 16 vCPUs (AMD EPYC).", "a search for a fragment's poses among spectators with the learned potential PET-MAD (72 atoms): 176 s on 16 vCPUs (Intel Xeon).", "r²SCAN+rVV10 single point on a slab in our DFT code, with a search for lower electronic states, 2 runs (71 to 72 atoms): 116 to 146 s each on 16 vCPUs (AMD EPYC).", "optB88-vdW single point on a slab in our DFT code, with a search for lower electronic states, 2 runs (71 to 72 atoms): 29 to 69 s each on 16 vCPUs (AMD EPYC, Intel Xeon).", "RPBE single point on a slab in our DFT code, with a search for lower electronic states, 2 runs (71 to 72 atoms): 30 to 87 s each on 16 vCPUs (AMD EPYC, Intel Xeon).", "rev-vdW-DF2 force constants of an adsorbate by finite differences in our DFT code (72 atoms): 106 s on 16 vCPUs (Intel Xeon)."]}